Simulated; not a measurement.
{"formula": "Ta2O5", "space_group": "C2", "property": "Seebeck coefficient against doping and temperature", "of": {"carriers": "holes"}, "method": {"name": "Boltzmann equation at a constant relaxation time, on HSE06's bands with spin–orbit coupling, as our own script fitted them to its levels and r²SCAN's", "program": "The DFT code and BoltzTraP2 26.3.1"}, "notes": ["BoltzTraP2 interpolated the bands from 518 k-points that symmetry leaves distinct, and misses further points near the edges by about 1 meV.", "Each mass is that of one parabolic band with as many holes and the same conductivity or Seebeck coefficient.", "The values without an axis are for grains of all orientations side by side. In so low a symmetry the axes are the conductivity's principal ones, which are found anew at each doping and temperature.", "While one sign of carrier conducts, the coefficient depends on how the relaxation time changes with energy, and not on its length. The second set of values has scattering in proportion to the density of states, which in doped crystals missed measurements by more, nearly always falling short, and sometimes had the wrong sign.", "Doping only moves the Fermi level in the static crystal's bands, which is crude at 10²¹ per cm³. Phonon drag and polarons are left out, and whether the crystal can be so doped or so heated isn't calculated.", "The remaining notes are on the crystal's structure and ground state.", "The gap in r²SCAN is typically 20 to 30% too narrow, by our tests."], "caution": "Some of these results are doubtful; see the notes after them.", "structure": {"cell": {"a": 6.028, "b": 5.129, "c": 5.768, "beta": 118.21}, "sites": [["Ta", "4c", 0.1906, 0, 0.7938], ["O", "2a", 0, 0.7608, 0], ["O", "4c", 0.0751, 0.3295, 0.8522], ["O", "4c", 0.1751, 0.9763, 0.4597]], "relaxed_in": "r²SCAN", "starting_structure": "a calculated one from the Materials Project"}, "values": {"net_doping_per_cm3": [1e+18, 1e+19, 1e+20, 1e+21], "seebeck_coefficient_microvolt_per_K": {"300 K": [567, 371, 192, 87], "600 K": [703, 506, 314, 156], "900 K": [778, 580, 384, 204]}, "seebeck_coefficient_with_scattering_by_density_of_states_microvolt_per_K": {"300 K": [490, 293, 111, 23], "600 K": [596, 398, 206, 61], "900 K": [670, 472, 277, 107]}, "seebeck_coefficient_by_axis_microvolt_per_K": {"best conducting": {"300 K": [562, 365, 185, 82], "600 K": [695, 497, 306, 152], "900 K": [773, 575, 379, 201]}, "second": {"300 K": [565, 369, 192, 107], "600 K": [747, 549, 354, 171], "900 K": [798, 599, 402, 209]}, "third": {"300 K": [610, 415, 244, 87], "600 K": [703, 506, 314, 157], "900 K": [784, 586, 390, 212]}}, "conductivity_over_relaxation_time_1e18_per_ohm_m_s": {"300 K": [0.027, 0.27, 2.6, 20], "600 K": [0.021, 0.21, 2.1, 18], "900 K": [0.017, 0.17, 1.7, 15]}, "conductivity_over_relaxation_time_by_axis_1e18_per_ohm_m_s": {"best conducting": {"300 K": [0.062, 0.61, 5.8, 40], "600 K": [0.046, 0.45, 4.4, 36], "900 K": [0.035, 0.35, 3.5, 31]}, "second": {"300 K": [0.011, 0.11, 1.1, 11], "600 K": [0.0091, 0.092, 0.93, 9.6], "900 K": [0.0085, 0.085, 0.85, 8.2]}, "third": {"300 K": [0.0077, 0.077, 0.82, 8.2], "600 K": [0.0089, 0.089, 0.87, 7.4], "900 K": [0.0072, 0.072, 0.71, 6.5]}}, "fermi_level_below_the_valence_band_top_eV": {"300 K": [-0.1, -0.04, 0.03, 0.15], "600 K": [-0.28, -0.16, -0.03, 0.12], "900 K": [-0.49, -0.31, -0.13, 0.07]}, "conductivity_mass_in_electron_masses": {"300 K": [1.0, 1.1, 1.1, 1.4], "600 K": [1.3, 1.3, 1.4, 1.6], "900 K": [1.7, 1.7, 1.7, 1.9]}, "seebeck_mass_in_electron_masses": {"300 K": [1.8, 1.8, 1.9, 3.1], "600 K": [2.5, 2.6, 2.6, 3.2], "900 K": [3.0, 3.0, 3.1, 3.3]}, "highest_power_factor_over_relaxation_time_1e10_W_per_m_K2_s": {"300 K": 15, "600 K": 43, "900 K": 63}, "doping_at_that_power_factor_per_cm3": {"300 K": 1e+21, "600 K": 1e+21, "900 K": 1e+21}, "seebeck_coefficient_at_that_power_factor_microvolt_per_K": {"300 K": 87, "600 K": 156, "900 K": 204}, "with_a_coefficient_of_at_least_100_microvolt_per_K": {"highest_power_factor_over_relaxation_time_1e10_W_per_m_K2_s": {"300 K": 14}, "doping_at_that_power_factor_per_cm3": {"300 K": 7e+20}, "seebeck_coefficient_at_that_power_factor_microvolt_per_K": {"300 K": 101}}, "gap_of_these_bands_eV": 3.89}, "ground_state": {"method": "r²SCAN", "program": "dft", "energy_above_hull_meV_per_atom": 413, "magnetic_order": "none"}, "notes_on_the_results": {"notes": ["The bands are r²SCAN's, corrected by a fit to HSE06's own levels at 72 k-points. Near the edges the fit misses a point that is left out of it by about 3 meV, on average.", "The bands have a gap of 3.89 eV, against a gap of 2.87 eV in r²SCAN with spin–orbit coupling.", "Within 0.3 eV of their top, the valence bands have maxima at Γ (one valley), at the zone-boundary point k = (1, 0, −0.5) (one valley, 0.09 eV lower) and at a point near k = (0.93, 0, −0.08) (2 valleys, with one spin, 0.30 eV lower). Here k is in the reciprocal axes of the conventional cell. Valleys with a barrier of under 15 meV between them count as one. Where the coupling parts the spins, a valley that is named for a point may lie beside it.", "The highest power factor is sought among the dopings of 10¹⁷ to 10²¹ per cm³ that give the coefficient the carriers' own sign, and leave the Fermi level within 0.5 eV of the gap. At 300, 600 and 900 K it is still rising at one of those limits. At 300 K its coefficient is under 100 μV/K in size, so the carriers' own conduction of heat would leave a poor thermoelectric.", "The remaining notes are on the crystal's structure and ground state.", "The crystal lies 413 meV per atom above another structure of this formula, one built by analogy with a form of Nb₂O₅, in space group C2/c."], "on_the_method": {"known_error": "In our only tests with gaps over 1 eV in r²SCAN, on three oxides and TiCoSb, whose gaps reach 2.2 eV, it fell short of all 14 measured coefficients, typically by a third."}}, "run_times": {"this_property": ["r²SCAN+SOC single point with band energies, 6 runs (7 atoms, 128 k-points): from 6 s (bands at 24 k-points) to 12 s (bands at 105 k-points) on 16 vCPUs (AMD EPYC), summing to 60 s.", "r²SCAN+SOC single point with band energies (7 atoms, 128 k-points, bands at 16 k-points): 14 s on 4 vCPUs (AMD EPYC).", "Gaussian-process model of a hybrid's correction to the bands, 3 runs: 3 s each on 4 vCPUs (AMD EPYC), summing to 9 s.", "HSE06+SOC single point with band energies, 2 runs (7 atoms, 75 k-points, light settings): 55 s (bands at 20 k-points) and 64 s (bands at 28 k-points) on 16 vCPUs (AMD EPYC).", "BoltzTraP2, band interpolation and Boltzmann transport (7 atoms, 12 bands, 518 irreducible k-points): 19 s on 4 vCPUs (AMD EPYC).", "BoltzTraP2, band interpolation and search for valleys (7 atoms, 12 bands, 518 irreducible k-points): 12 s on 4 vCPUs (AMD EPYC).", "Together these used 51 vCPU-minutes."]}}